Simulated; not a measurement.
{"formula": "Tl2CoBr4", "space_group": "P2_1/m", "property": "effective masses", "method": {"name": "r²SCAN+U+rVV10 without spin–orbit coupling or phonons, as the bare bands' conductivity masses, averaged over each edge's carriers at 300 K", "program": "The DFT code and BoltzTraP2 26.3.1"}, "notes": ["A carrier's mass is the harmonic mean over directions.", "The distance to the next band is the least at one k-point, among the states within 0.1 eV of the edge.", "The masses are averaged over magnetic domains.", "Spin–orbit coupling on its heavy atoms can change the masses markedly.", "The moments are held in their order, which a real crystal may have lost at 300 K. Another order, even of nearly the same energy, can halve or double a heavy mass.", "These masses can depend strongly on the U, and with the same U two codes differed by a quarter in one of our tests. Real carriers in such a crystal may hop as small polarons, which are left out.", "The remaining notes are on the crystal's structure and ground state.", "In our tests on five chlorides and bromides, the gap in r²SCAN with a U was up to 1.5 eV too narrow.", "r²SCAN+U+rVV10 can choose the wrong magnetic order, or give one to a crystal that really has none."], "caution": "Some of these results are doubtful; see the notes after them.", "structure": {"cell": {"a": 6.924, "b": 7.269, "c": 9.39, "beta": 109.81}, "sites": [["Tl", "2e", 0.1972, 0.25, 0.0361], ["Tl", "2e", 0.2923, 0.25, 0.585], ["Co", "2e", 0.7993, 0.25, 0.2159], ["Br", "2e", 0.5697, 0.25, 0.3579], ["Br", "2e", 0.6254, 0.25, 0.9449], ["Br", "4f", -0.0288, 0.4921, 0.7147]], "relaxed_in": "r²SCAN+U+rVV10 (U = 2.3 eV on Co)", "starting_structure": "a calculated one, made by putting other elements into a structure from the Materials Project or the Crystallography Open Database and relaxing it with the learned potential PET-OMat"}, "values": {"electron_mass_mₑ": 7.6, "electron_masses_by_direction_mₑ": {"at 20° from c": 4.2, "along b": 11, "at 20° from the normal to the bc plane": 16}, "electron_density_of_states_mass_mₑ": 5.4, "effective_density_of_conduction_states_at_300_K_per_cm3": 3.1e+20, "distance_to_the_next_conduction_band_of_its_spin_eV": 0.01, "hole_mass_mₑ": 2.6, "hole_masses_by_direction_mₑ": {"at 18° from the normal to the bc plane": 1.3, "along b": 4.7, "at 18° from c": 5.1}, "hole_density_of_states_mass_mₑ": 3.6, "effective_density_of_valence_states_at_300_K_per_cm3": 1.7e+20, "distance_to_the_next_valence_band_of_its_spin_eV": 0.02}, "ground_state": {"method": "r²SCAN+U+rVV10", "program": "dft", "energy_above_hull_meV_per_atom": 6, "magnetic_order": "antiferromagnetic"}, "notes_on_the_results": {"notes": ["The magnetic cell is twice as large as the crystal's primitive cell. That folds the bands, so the next band can be the same one, brought from another wavevector."], "on_the_method": {"known_error": "We have no test on magnets or on bands as narrow as its electrons', whose masses depend strongly on the functional and the U, and whose real carriers often hop as small polarons."}}, "run_times": {"this_property": ["r²SCAN+U+rVV10 single point with band energies, 8 runs (28 atoms, 45 k-points, spin-polarised): from 35 s (bands at 1 k-point) to 3.3 min (bands at 253 k-points) on 16 vCPUs, summing to 17 min.", "BoltzTraP2, band interpolation and Boltzmann transport (28 atoms, 26 bands, 509 irreducible k-points): 7 s on 4 vCPUs (AMD EPYC).", "Together these used 4.6 vCPU-hours."]}}